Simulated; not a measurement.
{"formula": "FeTiSbO6", "space_group": "P-31c", "property": "relaxed structure and formation energy", "method": {"name": "r²SCAN+U (U = 2.5 eV on Fe and 1.4 eV on Ti)", "program": "dft", "known_error": "On oxides and halides with a U in our tests, it missed measured formation enthalpies by 0.03 eV per atom and volumes by 1% on average. Its competing phases and elements may have used any of our builds. Put on one zero, their energies agreed within 0.13 meV per atom in nine of ten, but about one magnetic run in fifty ended in another state."}, "notes": ["A learned potential took the relaxation's first steps, and DFT finished it. No distortion of lower symmetry was looked for, except any that an order of spins or orbitals brings, so the crystal may be unstable against one.", "The values with spin–orbit coupling rest on a further run, with no atom moved and the spins started along c. All the others leave it out.", "The hull is built from a list of measured and predicted phases of these elements, in the same method. Most of those were relaxed by a learned potential and then loosely by DFT, which in a few left the potential's cell as it was.", "The energies of the metals with a U, and of O₂, F₂ and Cl₂, each have a shift that is fitted to measured formation enthalpies.", "The formation energy is relative to Fe's fitted energy, Ti's fitted energy, rhombohedral Sb and O₂'s fitted energy.", "In our tests on oxides, the gap in r²SCAN with a U missed measured ones by 0.5 eV on average, and was about as often too wide as too narrow.", "r²SCAN+U can choose the wrong magnetic order, or give one to a crystal that really has none."], "structure": {"cell": {"a": 5.069, "c": 8.771}, "sites": [["Fe", "2b", 0, 0, 0], ["Ti", "2c", "1/3", "2/3", 0.25], ["Sb", "2d", "2/3", "1/3", 0.25], ["O", "12i", 0.003, 0.3426, 0.1297]], "relaxed_in": "r²SCAN+U (U = 2.5 eV on Fe and 1.4 eV on Ti)", "before_relaxation": {"source": "a calculated one from the Alexandria database", "space_group": "P-31c", "cell": {"a": 5.115, "c": 8.888}, "sites": [["Fe", "2b", 0, 0, 0], ["Ti", "2c", "1/3", "2/3", 0.25], ["Sb", "2d", "2/3", "1/3", 0.25], ["O", "12i", 0.0046, 0.3432, 0.1297]]}}, "values": {"formation_energy_eV_per_atom": -2.121, "energy_above_hull_meV_per_atom": 109, "band_gap_eV": 2.39, "gap_is_direct": false, "least_direct_gap_eV": 2.4, "density_g_per_cm3": 5.47, "volume_Å3_per_atom": 10.84, "magnetic_order": "antiferromagnetic", "kind_of_order_is_decided_in_this_method": true, "net_moment_μB_per_formula_unit": 0.0, "formation_energy_with_spin_orbit_eV_per_atom": -2.116, "band_gap_with_spin_orbit_eV": 2.38, "dimensions_of_bonding": 3, "is_polar": false, "nearest_neighbours_Å": {"Ti–O": 1.97, "Sb–O": 1.99, "Fe–O": 2.07}, "neighbours": {"Fe": "6 O at 2.07 Å [FeO₆ octahedron]", "Ti": "6 O at 1.97 Å [TiO₆ octahedron, angles 85 to 94°]", "Sb": "6 O at 1.99 Å [SbO₆ octahedron, angles 84 to 94°]", "O": "1 Ti at 1.97 Å, 1 Sb at 1.99 Å and 1 Fe at 2.07 Å"}, "shortest_distances_of_other_pairs_Å": {"Ti–Sb": 2.93, "Fe–Ti": 3.66, "Fe–Sb": 3.66}, "lowest_mixture_of_other_formulas": [{"formula": "FeSbO4", "space_group": "I4_1md", "share_of_atoms": 0.667, "formation_energy_eV_per_atom": -1.694, "structure_is_from": "the Materials Project"}, {"formula": "TiO2", "space_group": "I4_1/amd", "share_of_atoms": 0.333, "formation_energy_eV_per_atom": -3.301, "structure_is_from": "the Materials Project"}], "energy_above_that_mixture_meV_per_atom": 109}, "notes_on_the_results": {"notes": ["Through its 6 O, Fe shares corners with 6 Ti and 6 Sb. Through its 6 O, Ti shares edges with 3 Sb, and corners with 6 Fe. Through its 6 O, Sb shares edges with 3 Ti, and corners with 6 Fe.", "Another structure of this formula, one from the Materials Project in space group P4_2nm, lies 102 meV per atom below the crystal. That structure has a formation energy of −2.223 eV per atom and 10.9 Å³ per atom, and is listed with 18 atoms in its primitive cell. On its own mesh of k-points, that structure's gap is 2.2 eV in r²SCAN+U (a full calculation may find another magnetic order, and a gap that differs by about 1 eV).", "The TiO₂ in the mixture lies 8 meV per atom below its usual form, which is in space group P4_2/mnm (COD 9001681).", "Occupations of the d shells' natural orbitals, out of 1 for each spin, with U = 2.5 eV on Fe and 1.4 eV on Ti: Fe, majority 1.00 × 2, 0.99 × 3 and minority 0.23 × 2, 0.10, 0.07 × 2; Ti, 0.30 × 2, 0.16, 0.15 × 2 in both spins.", "The band gap is indirect, from a point near k = (0.13, 0, 0) to L. The least direct gap lies at L. Here k is in the reciprocal axes of the conventional cell."]}, "run_times": {"relaxation_and_ground_state": ["The learned potential PET-OMat, first guess at the structure, which DFT may not use (18 atoms): 12 s on 4 vCPUs (AMD EPYC).", "r²SCAN+U single point, 7 runs (18 atoms): from 6 s (48 k-points, light settings) to 17 s (96 k-points, spin-polarised, light settings) on 4 vCPUs (AMD EPYC), summing to 79 s.", "r²SCAN+U single point, 7 runs (spin-polarised): from 10 s (36 atoms, 24 k-points, light settings) to 34 s (72 atoms, 24 k-points, light settings) on 16 vCPUs (AMD EPYC), summing to 2.0 min.", "r²SCAN+U relaxation (18 atoms, 48 k-points, spin-polarised, 6 steps): 11 s on 16 vCPUs (AMD EPYC).", "r²SCAN+U single point with band energies, 2 runs (18 atoms, 320 k-points, spin-polarised): 18 s (bands at 72 k-points) and 19 s (bands at 55 k-points) on 16 vCPUs (AMD EPYC).", "r²SCAN+U single point with band energies (18 atoms, 48 k-points, bands at 12 k-points, spin-polarised): 16 s on 4 vCPUs (AMD EPYC).", "r²SCAN+U+SOC single point with band energies (18 atoms, 48 k-points, bands at 12 k-points): 17 s on 16 vCPUs (AMD EPYC).", "Together these used 56 vCPU-minutes."]}}